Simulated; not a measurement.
{"formula": "AuGe5Se4", "space_group": "I4/mmm", "property": "electric field gradients and quadrupole couplings", "method": {"name": "r²SCAN", "program": "dft", "known_error": "In our tests on 74 crystals, 83 quadrupole couplings of various elements lay typically 10% from the measured ones, and within 25% four times in five, though small ones can be far off."}, "notes": ["Spin–orbit coupling is left out, which can move the gradients at and beside Au. In our tests it moved some heavy elements' by next to nothing, and Bi's in Bi₂Se₃ by over half."], "caution": "Some of these results are doubtful; see the notes after them.", "values": {"sites": null}, "structure": {"cell": {"a": 3.918, "c": 27.746}, "sites": [["Au", "2a", 0, 0, 0], ["Ge", "2b", 0, 0, 0.5], ["Ge", "4e", 0, 0, 0.0956], ["Ge", "4e", 0, 0, 0.2999], ["Se", "4e", 0, 0, 0.1989], ["Se", "4e", 0, 0, 0.3982]], "relaxed_in": "r²SCAN", "starting_structure": "a calculated one from the Alexandria database"}, "ground_state": {"method": "r²SCAN", "program": "dft", "energy_above_hull_meV_per_atom": 125, "magnetic_order": "none"}, "notes_on_the_results": {"notes": ["The gradients are for atoms at rest. Vzz is the tensor's principal value of largest size, in 10²¹ V/m², and η its asymmetry. C_Q is the size of eQVzz/h, for ¹⁹⁷Au, which has spin 3/2 and Q = +547 mb (Stone, IAEA, INDC(NDS)-0833, 2021). A site's number counts its element's sites in the structure's order. None is given as a value, since a gradient at Au didn't settle.", "The gradient at Au didn't settle, since its Vzz of about −2.91 changes by 0.86 on a coarser mesh of k-points.", "Vzz at other sites: Ge1 +11.4, Ge2 −7.89, Ge3 −1.17, Se1 +3.10, Se2 +0.29.", "At another element's site that isn't called unsure, a coarser mesh of k-points may change the gradient by up to a quarter, or by 0.04 × 10²¹ V/m² where it is small."]}, "run_times": {"this_property": ["r²SCAN single point with electric field gradients, 2 runs (10 atoms, 800 eV cutoff): 30 s (1,024 k-points) and 61 s (2,048 k-points) on 16 vCPUs (AMD EPYC)."]}}